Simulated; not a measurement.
{"material": "amorphous As₂₈Ga₁₂Ge₁₁Se₄₉", "nominal_atomic_percent": {"As": 28.0, "Ga": 12.0, "Ge": 11.0, "Se": 49.0}, "how_its_cells_were_made": "A learned potential (a NEP) cooled 6 melts of about 100 atoms (starting temperature 1200 K) at 0.7 K/ps, under 0.3 GPa, and another, PET-MAD, annealed them. VASP, in r²SCAN+rVV10 without spin, then relaxed each glass's atoms and volume at 0 K. The melts were cooled under a load, which was chosen to bring six trial glasses near their measured densities. So fast a quench leaves more disorder than a real glass has, and the composition may really crystallise or unmix.", "cell": "Number 5 of 6. One cell's values scatter about the glass's.", "atoms_in_the_cell": {"As": 28, "Ga": 12, "Ge": 11, "Se": 49}, "structure": {"method": "A learned potential's quench, last relaxed in r²SCAN+rVV10 by our DFT code.", "cubic_cell_side_angstrom": 14.005, "positions_angstrom": {"As": [[7.21, 10.47, 12.84], [1.06, 0.39, 3.66], [5.6, 11.62, 5.39], [8.93, 9.24, 5.64], [10.29, 8.31, 3.76], [4.01, 12.62, 11.7], [0.89, 3.67, 3.94], [4.1, 2.58, 4.28], [9.34, 9.05, 13.16], [4.52, 9.64, 6.59], [5.8, 13.51, 8.32], [1.99, 0.94, 1.42], [9.55, 0.03, 8.58], [7.55, 12.55, 11.49], [5.0, 9.93, 2.75], [7.43, 1.14, 9.14], [4.19, 8.36, 1.04], [5.72, 1.76, 11.3], [9.01, 13.3, 6.23], [3.83, 13.29, 5.81], [6.16, 7.44, 13.8], [5.68, 11.76, 10.06], [8.2, 7.88, 1.07], [5.87, 13.84, 12.83], [2.66, 12.46, 3.71], [5.13, 7.56, 10.28], [7.27, 11.85, 7.26], [0.5, 11.03, 10.27]], "Ga": [[5.53, 4.55, 4.76], [12.94, 7.23, 8.48], [12.84, 9.29, 1.64], [13.27, 6.96, 4.82], [13.06, 3.83, 10.04], [4.46, 4.95, 12.61], [2.09, 5.92, 10.39], [12.84, 12.85, 0.85], [12.13, 1.21, 11.73], [7.45, 3.51, 0.38], [10.87, 2.49, 1.3], [8.8, 8.25, 9.84]], "Ge": [[12.64, 5.63, 2.08], [8.07, 2.35, 3.54], [7.36, 9.91, 2.15], [5.23, 8.34, 4.61], [11.08, 10.05, 8.29], [7.28, 2.73, 7.25], [10.61, 2.29, 8.45], [2.28, 2.24, 11.06], [1.59, 10.52, 13.71], [0.31, 0.64, 8.81], [2.22, 11.88, 7.05]], "Se": [[7.68, 11.8, 0.76], [3.84, 2.52, 12.89], [11.47, 10.94, 0.7], [2.73, 0.11, 10.16], [0.1, 2.73, 12.0], [0.12, 12.94, 6.98], [7.79, 4.64, 3.93], [13.09, 3.48, 1.25], [12.08, 7.28, 0.54], [4.04, 6.38, 4.21], [6.66, 1.72, 1.76], [2.44, 3.76, 9.33], [10.26, 1.52, 3.41], [3.92, 13.69, 2.02], [11.17, 0.5, 13.79], [9.65, 4.36, 0.54], [0.82, 6.16, 3.07], [9.79, 10.49, 10.17], [13.49, 9.66, 8.45], [13.51, 6.15, 10.54], [7.65, 2.86, 12.12], [7.09, 1.13, 5.41], [9.39, 3.84, 7.15], [5.85, 5.31, 10.74], [0.9, 12.83, 13.55], [3.95, 10.2, 13.42], [9.02, 7.05, 11.84], [5.53, 4.24, 7.19], [2.26, 9.83, 5.78], [2.45, 6.18, 12.72], [6.83, 7.93, 8.54], [9.04, 10.73, 3.71], [5.64, 5.21, 0.75], [12.48, 13.58, 10.1], [12.52, 9.23, 4.19], [11.29, 5.72, 4.11], [7.43, 7.51, 4.86], [0.32, 6.35, 6.8], [2.71, 10.86, 9.2], [10.91, 11.47, 6.45], [2.72, 3.31, 2.36], [2.4, 3.54, 5.77], [0.55, 9.3, 11.91], [10.57, 7.66, 7.93], [3.24, 7.24, 8.77], [12.9, 2.8, 7.83], [1.18, 9.58, 1.8], [12.98, 13.39, 3.18], [10.79, 3.13, 10.76]]}}, "density": {"method": "The volume that VASP's r²SCAN+rVV10 gave after the learned potential's quench.", "known_error": "It was about 4% under the measured density in 32 chalcogenide glasses and films.", "g_per_cm3": 4.6}, "thermal_conductivity": {"method": "Calculated by the harmonic theory of Allen and Feldman, in r²SCAN+rVV10 without spin, by our plane-wave PAW DFT code. That relaxed the cell's atoms again at its volume, to 0.003 eV/Å, and found its force constants by perturbation theory, at 420 eV and Γ. They were interpolated to 4×4×4 wavevectors, with the long-ranged forces of the Born charges. A mode's diffusivity sums its couplings to the others by the heat flux, and we gave that sum's delta function a Gaussian's standard deviation of 0.44 meV, which is four spacings of the lower half of the modes. The modes have Bose–Einstein statistics, and the structure is frozen at every temperature. Anharmonicity, the long free paths of sound waves, any electrons' heat and a film's interfaces are left out.", "known_error": "It usually reads low, and it failed its check on changes. For about 35 chalcogenide glasses and films at room temperature, it gave a median of about 0.75 of the measured value, and 0.6 to 1.15 for eight in ten. Most bulk selenides read about 0.7, as did Ge₂Sb₂Te₅, the best-measured film, while one laboratory's films and two Te-rich glasses mostly read high. It followed the changes among bulk Ge–Ga–Se glasses, but among like tellurides it did worse than assuming none. Other temperatures are unchecked, and many such glasses soften or crystallise below 600 K.", "at_300_k_w_per_m_k": 0.184, "along_x_y_and_z_at_300_k_w_per_m_k": [0.205, 0.178, 0.169], "by_temperature_w_per_m_k": {"100 K": 0.161, "150 K": 0.174, "200 K": 0.179, "250 K": 0.182, "300 K": 0.184, "400 K": 0.186, "500 K": 0.187, "600 K": 0.187}}, "dielectric_response": {"method": "Perturbation theory in r²SCAN+rVV10 by our DFT code, on one shifted k-point, with the ions' part from the harmonic modes at Γ. One soft mode can dominate that part in a cell.", "known_error": "These weren't checked against measurements, and defect levels in a quenched cell's gap can inflate them. In 99 chalcogenide cells the electronic constant was a median 6% above that of a method in VASP, and the static one 9%.", "electronic_dielectric_constant": 8.52, "static_dielectric_constant": 17.2, "mean_born_charges_e": {"As": 0.73, "Ga": 2.58, "Ge": 2.46, "Se": -1.61}}, "run_times": ["r²SCAN+rVV10 relaxation, perturbation theory with a field and Allen–Feldman sums in our DFT code (100 atoms): 3,741 s on 16 vCPUs (AMD EPYC)."]}